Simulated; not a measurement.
{"formula": "Pd2Al", "space_group": "Pnma", "property": "phonon spectrum", "method": {"name": "harmonic phonons by finite displacements in r²SCAN", "program": "The DFT code for the forces and phonopy 4.13 for the interpolation, with our own scripts for the force constants and sums", "known_error": "In our tests on crystals that r²SCAN makes metals without moments, the entropy at 298 K was typically 2% from the measured one and at worst 13% too low (13 crystals), the highest optical frequency at Γ, without any longitudinal shift, typically 4% and at worst 14% (14), and the zone's boundary wasn't tested."}, "notes": ["The force constants are from frozen waves at 10 distinct wavevectors, on a superlattice that is at least 10 Å across.", "The electrons are smeared by 0.15 eV, which weakens any anomaly that comes from the Fermi surface.", "The sums over the modes are given whether or not the crystal survives to each temperature, and leave out anharmonicity, thermal expansion and the electrons' part.", "The k-points can move a metal's low modes far: in our tests a denser mesh raised one by half in one metal, and made a large imaginary one real in another.", "An instability that the Fermi surface causes between the calculated wavevectors could be missed, as could a weak one to a uniform strain.", "The Debye temperature is that of a Debye spectrum with the same mean frequency, and can lie far from the usual one, which rests on the sound waves.", "The dispersion's lines are in the reciprocal axes of the conventional cell, and run from Γ up to the wave that doubles the primitive cell. A point with * is interpolated, which is least sure for the lowest branches, and can make a real mode imaginary.", "Wavevectors q are in the reciprocal axes of the conventional cell."], "caution": "The crystal's structure or ground state is in some doubt; see the notes after the results.", "values": {"has_imaginary_modes": false, "highest_frequency_cm-1": 322, "optical_frequencies_at_gamma_cm-1": [80, 88, 93, 97, 108, 108, 112, 118, 119, 128, 142, 145, 151, 152, 152, 155, 160, 173, 174, 203, 204, 212, 218, 232, 243, 292, 294, 297, 299, 300, 301, 305, 310], "frequencies_at_zone_boundary_cm-1": {"q = (0, 0, 1/2)": [45, 45, 56, 56, 99, 99, 116, 116, 116, 116, 121, 121, 127, 127, 142, 142, 144, 144, 157, 157, 166, 166, 206, 206, 214, 214, 240, 240, 293, 293, 298, 298, 303, 303, 305, 305], "q = (1/2, 0, 0)": [60, 60, 78, 78, 81, 81, 108, 108, 116, 116, 126, 126, 133, 133, 142, 142, 164, 164, 171, 171, 177, 177, 182, 182, 230, 230, 245, 245, 295, 295, 296, 296, 301, 301, 319, 319], "q = (1/2, 1/2, 0)": [70, 70, 70, 70, 99, 99, 99, 99, 120, 120, 120, 120, 138, 138, 138, 138, 157, 157, 157, 157, 186, 186, 186, 186, 234, 234, 234, 234, 300, 300, 300, 300, 312, 312, 312, 312], "q = (1/2, 0, 1/2)": [71, 71, 85, 85, 97, 97, 102, 102, 120, 120, 121, 121, 137, 137, 144, 144, 157, 157, 174, 174, 175, 175, 176, 176, 233, 233, 244, 244, 295, 295, 299, 299, 301, 301, 316, 316], "q = (1/2, 1/2, 1/2)": [79, 79, 79, 79, 103, 103, 103, 103, 126, 126, 126, 126, 136, 136, 136, 136, 158, 158, 158, 158, 182, 182, 182, 182, 235, 235, 235, 235, 300, 300, 300, 300, 312, 312, 312, 312], "q = (0, 1/2, 0)": [85, 85, 85, 85, 93, 93, 97, 97, 108, 108, 114, 114, 120, 120, 129, 129, 147, 147, 166, 166, 170, 170, 200, 200, 222, 222, 227, 227, 297, 297, 299, 299, 305, 305, 320, 320], "q = (0, 1/2, 1/2)": [88, 88, 93, 93, 95, 95, 100, 100, 109, 109, 112, 112, 128, 128, 130, 130, 147, 147, 158, 158, 162, 162, 198, 198, 224, 224, 227, 227, 296, 296, 298, 298, 304, 304, 322, 322]}, "dispersion_cm-1": {"(ζ, 0, 0)": {"ζ = 0": [0, 0, 0, 80, 88, 93, 97, 108, 108, 112, 118, 119, 128, 142, 145, 151, 152, 152, 155, 160, 173, 174, 203, 204, 212, 218, 232, 243, 292, 294, 297, 299, 300, 301, 305, 310], "ζ = 1/4*": [32, 43, 68, 79, 84, 94, 94, 109, 109, 120, 124, 125, 125, 126, 145, 146, 151, 162, 167, 168, 172, 177, 192, 198, 223, 224, 235, 246, 293, 295, 296, 298, 299, 304, 310, 315], "ζ = 1/2": [60, 60, 78, 78, 81, 81, 108, 108, 116, 116, 126, 126, 133, 133, 142, 142, 164, 164, 171, 171, 177, 177, 182, 182, 230, 230, 245, 245, 295, 295, 296, 296, 301, 301, 319, 319]}, "(0, ζ, 0)": {"ζ = 0": [0, 0, 0, 80, 88, 93, 97, 108, 108, 112, 118, 119, 128, 142, 145, 151, 152, 152, 155, 160, 173, 174, 203, 204, 212, 218, 232, 243, 292, 294, 297, 299, 300, 301, 305, 310], "ζ = 1/4*": [52, 57, 86, 86, 86, 87, 92, 97, 107, 109, 113, 117, 119, 133, 136, 140, 152, 152, 158, 164, 169, 176, 193, 208, 213, 218, 230, 237, 295, 295, 297, 299, 302, 304, 305, 315], "ζ = 1/2": [85, 85, 85, 85, 93, 93, 97, 97, 108, 108, 114, 114, 120, 120, 129, 129, 147, 147, 166, 166, 170, 170, 200, 200, 222, 222, 227, 227, 297, 297, 299, 299, 305, 305, 320, 320]}, "(0, 0, ζ)": {"ζ = 0": [0, 0, 0, 80, 88, 93, 97, 108, 108, 112, 118, 119, 128, 142, 145, 151, 152, 152, 155, 160, 173, 174, 203, 204, 212, 218, 232, 243, 292, 294, 297, 299, 300, 301, 305, 310], "ζ = 1/4*": [22, 29, 55, 67, 80, 101, 106, 107, 116, 118, 120, 120, 125, 141, 141, 146, 148, 149, 155, 159, 168, 172, 204, 205, 213, 216, 235, 242, 292, 295, 296, 298, 300, 303, 306, 308], "ζ = 1/2": [45, 45, 56, 56, 99, 99, 116, 116, 116, 116, 121, 121, 127, 127, 142, 142, 144, 144, 157, 157, 166, 166, 206, 206, 214, 214, 240, 240, 293, 293, 298, 298, 303, 303, 305, 305]}}, "density_of_states": {"bin_width_cm-1": 20, "percent_of_modes": [0, 0, 2, 6, 9, 12, 12, 10, 9, 4, 3, 8, 2, 0, 9, 13, 0]}, "mean_frequency_cm-1": 178, "mean_frequency_by_element_cm-1": {"Pd": 138, "Al": 257}, "debye_temperature_of_the_mean_frequency_K": 341, "widest_gap_cm-1": 46, "branch_groups": [{"branches": 28, "range_cm-1": [0, 246], "kinetic_energy_percent": {"Pd": 82, "Al": 18}}, {"branches": 8, "range_cm-1": [292, 322], "kinetic_energy_percent": {"Al": 88, "Pd": 12}}], "zero_point_energy_meV_per_atom": 33.0, "vibrational_free_energy_meV_per_atom": {"50 K": 33, "100 K": 29, "200 K": 11, "298 K": -18, "600 K": -148, "1000 K": -381}, "vibrational_entropy_J_per_K_mol_atoms": {"50 K": 3.0, "100 K": 10.6, "200 K": 23.5, "298 K": 32.4, "600 K": 49.2, "1000 K": 61.8}, "isochoric_heat_capacity_J_per_K_mol_atoms": {"50 K": 6.8, "100 K": 15.1, "200 K": 21.4, "298 K": 23.2, "600 K": 24.5, "1000 K": 24.8}, "isochoric_specific_heat_at_298_K_J_per_g_K": 0.291, "mean_on_site_force_constant_N_per_m": {"Pd": 137, "Al": 112}, "rms_displacement_along_one_axis_at_298_K_Å": {"Pd": 0.078, "Al": 0.088}, "rms_displacement_along_one_axis_at_0_K_Å": {"Pd": 0.037, "Al": 0.053}, "rms_displacement_by_axis_at_298_K_Å": {"Pd": {"a": 0.079, "b": 0.076, "c": 0.078}, "Al": {"a": 0.098, "b": 0.079, "c": 0.085}}}, "structure": {"cell": {"a": 5.422, "b": 4.068, "c": 7.8}, "sites": [["Pd", "4c", 0.0425, 0.25, 0.2114], ["Pd", "4c", 0.1647, 0.25, 0.5667], ["Al", "4c", 0.1949, 0.25, 0.8951]], "relaxed_in": "r²SCAN", "starting_structure": "a calculated one from the Materials Project"}, "ground_state": {"method": "r²SCAN", "program": "dft", "energy_above_hull_meV_per_atom": 0, "magnetic_order": "none"}, "notes_on_the_results": {"notes": ["The zone's boundary is listed only where a wave doubles the cell. The softest mode there has 90% of its kinetic energy on Pd and 10% on Al, and moves the atoms mostly along a.", "The remaining notes are on the crystal's structure and ground state.", "Learned potentials relaxed some other structures of this formula and put them higher, and DFT didn't calculate them, so one may still be lower."]}, "run_times": {"this_property": ["r²SCAN single point, 69 runs: from 17 s (12 atoms, 720 k-points) to 6.3 min (48 atoms, 180 k-points) on 16 vCPUs, summing to 2.3 h.", "phonopy, phonon spectrum and thermal properties from given force constants (12 atoms): 2 s on 4 vCPUs (AMD EPYC).", "phonopy, phonon density of states from given force constants (12 atoms): 2 s on 4 vCPUs (AMD EPYC).", "phonopy, phonon dispersion from given force constants (12 atoms): 2 s on 4 vCPUs (AMD EPYC).", "Together these used 37 vCPU-hours."]}}